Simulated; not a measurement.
{"formula": "Zr2Fe3Co", "space_group": "P6_3/mmc", "property": "magnetic ground state among collinear orders", "method": {"name": "r²SCAN", "program": "dft", "known_error": "On metals of V to Ni other than oxides and halides in our tests, it told rightly whether a magnet has a net moment or is an antiferromagnet in 82 of 96, made strong magnets' net moments 14% too large on average, and gave moments to 13 of 22 that have no magnetic order. Its competing phases and elements may have used any of our builds. Put on one zero, their energies agreed within 0.13 meV per atom in nine of ten, but about one magnetic run in fifty ended in another state."}, "notes": ["The moments are spins alone, and a site's is that within a sphere whose radius is about 0.4 of its atom's shortest bond.", "Moments that are too large can reverse the polarisation's sign, as they do in iron.", "r²SCAN puts the magnetic metals Cr, Fe and Co too low in energy beside many of their compounds, so one that has been made can seem unstable, most of all where that element is among its competing phases.", "In our tests r²SCAN made most magnetic metals' net moments too large, a few by over half. A weak moment can be several times too large, and even a large one may not be real."], "caution": "Some of these results are doubtful; see the notes after them.", "values": {"magnetic_order": "ferrimagnetic", "kind_of_order_is_decided_in_this_method": true, "net_moment_μB_per_formula_unit": 7.28, "magnetisation_T": 0.95, "site_moments_μB": {"Zr": -0.58, "Fe": 2.65, "Co": 1.82}, "spin_polarisation_at_fermi_level_percent": -5, "list_of_orders": [{"order": "parallel spins on Fe and Co with Zr opposed", "energy_meV_per_magnetic_atom": 0}, {"order": "spins opposed in 1/3 of the Co–Fe pairs at 2.50 Å, 1/3 of the Fe–Fe pairs at 2.51 Å and 1/3 of the Co–Fe pairs at 4.35 Å (1.4 μB on Co)", "energy_meV_per_magnetic_atom": 121}, {"order": "spins opposed in none of the Co–Fe pairs at 2.50 Å, 1/3 of the Fe–Fe pairs at 2.51 Å and 2/3 of the Co–Fe pairs at 4.35 Å", "energy_meV_per_magnetic_atom": 127}]}, "structure": {"cell": {"a": 5.028, "c": 8.134}, "sites": [["Zr", "4f", "1/3", "2/3", 0.0595], ["Fe", "6h", 0.8333, 0.6666, 0.25], ["Co", "2a", 0, 0, 0]], "relaxed_in": "r²SCAN", "starting_structure": "a calculated one from the Alexandria database"}, "ground_state": {"method": "r²SCAN", "program": "dft", "energy_above_hull_meV_per_atom": 17}, "notes_on_the_results": {"notes": ["By their coarse meshes of k-points, the list's energies can be several meV off.", "The polarisation is averaged over about 0.1 eV, and is negative since it favours the minority spin.", "This is the lowest state found from 11 collinear starts. The list's distances and energies, per Fe or Co atom, are from rougher runs with fewer k-points, on the structure relaxed from parallel spins. With the two compared states relaxed and with the full k-points, the best other state whose large spins aren't parallel lies 111 meV per Fe or Co atom higher. The list leaves out further states, from +136 up."]}}